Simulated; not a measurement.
{"formula": "Al2O3", "space_group": "C2/m", "property": "point defect", "of": {"defect": "interstitial Al"}, "method": {"name": "r²SCAN supercell at one k-point, searched from several starting structures in PBEsol, corrected for its size, and set against HSE06's band edges, with the energies of the states that are stable or nearly so from a larger supercell of 190 atoms", "program": "VASP 6.6.1, with our DFT code for the band edges and the permittivity, and pydefect 0.10.1 for the correction", "known_error": "This sort of defect wasn't checked systematically, but donors' levels deeper than 0.1 eV were 0.4 eV from measured ones on average, and anion vacancies' 0.6 eV; formation energies were 0.5 eV off for Schottky and Frenkel pairs, nearly all in halides, and a like calculation of neutral oxygen vacancies was 0.8 eV off; those tests had no larger supercell."}, "notes": ["Charges from +3 to +1 were calculated, in a supercell of 100 atoms whose images lie 10.2 Å apart. There, at one mean-value k-point, away from Γ, VASP relaxed 22 defect structures with PBEsol, and then, with r²SCAN, the best at each charge that the defect held. A relaxation stops, often at its first step in the second functional, once it is predicted to gain under 4 meV more in the first or 8 meV in the second, and that gain is counted. One that runs out of steps may have up to 50 meV left. The size correction (after Kumagai and Oba) uses a static permittivity of 8.0 to 8.5 by axis.", "The remaining notes are on the crystal's structure and ground state.", "A real form can lie above another if it is made at high pressure or temperature. DFT can also misrank two forms, as r²SCAN puts rutile above anatase, and hcp Co above bcc.", "The gap in r²SCAN is typically 20 to 30% too narrow, by our tests."], "caution": "Some of these results are doubtful; see the notes after them.", "values": {"host_band_gap_eV": 6.56, "stable_charges": [3, 1], "further_charges_may_be_stable": true, "transition_levels": [{"charges": "+3/+1", "above_valence_band_eV": 4.57, "below_conduction_band_eV": 1.99}], "formation_energy_with_fermi_level_at_valence_band_top_eV": {"+3": -7.2, "+2": -2.56, "+1": 1.95}, "formation_energy_with_fermi_level_in_mid_gap_eV": 2.65, "growth_for_these_energies": {"favours_the_defect": "most", "chemical_potentials_from_elements_at_0_K_eV": {"Al": 0.0}, "in_equilibrium_with": ["elemental Al"]}, "opposite_growth": {"chemical_potentials_from_elements_at_0_K_eV": {"Al": -6.57}, "in_equilibrium_with": ["O₂ gas at 1000 K and 1 bar"], "adds_to_formation_energy_eV": 6.57}, "capture_of_a_carrier": {"charge_before": 1, "captures": "hole", "zero_phonon_line_eV": 4.51, "relaxation_energy_eV": 1.81, "mean_phonon_energy_meV": 90, "huang_rhys_factor": 20.1, "classical_barrier_to_nonradiative_capture_eV": 1.01, "emission_peak_if_radiative_eV": 2.7, "emission_width_at_300_K_eV": 0.98}}, "structure": {"cell": {"a": 11.809, "b": 2.91, "c": 5.62, "beta": 104.05}, "sites": [["Al", "4i", 0.0904, 0, 0.2957], ["Al", "4i", 0.342, 0, 0.1828], ["O", "4i", 0.1606, 0, 0.6089], ["O", "4i", 0.1735, 0, 0.067], ["O", "4i", 0.4952, 0, 0.7573]], "relaxed_in": "r²SCAN", "starting_structure": "a measured one from the Crystallography Open Database"}, "ground_state": {"method": "r²SCAN", "program": "our DFT code", "energy_above_hull_meV_per_atom": 21, "magnetic_order": "none"}, "notes_on_the_results": {"notes": ["Aligned by the mean electrostatic potential, HSE06's valence-band top lies 0.91 eV below r²SCAN's, and its conduction-band bottom 0.09 eV above r²SCAN's, whose gap is 5.56 eV with the supercell's settings. Unless it is said below, a deep level stays put while those edges move, so its depth changes by that edge's shift.", "With r²SCAN, VASP also relaxed the states that are stable or nearly so in a larger supercell, of 190 atoms whose images lie 12.9 Å apart, and corrected them likewise. That changed their energies by +0.29 eV at +3, +0.02 eV at +2 and −0.01 eV at +1. The results include those changes, while the structures, the relaxation that follows a capture and any other state's energy are the first cell's. Counting from the valence-band top, the first cell alone gave (+3/+1) at 4.72 eV; (+1/0) shallow, about 0.077 eV from the conduction-band bottom by a hydrogen-like model. Not all of that is settled. A still larger cell might move (+3/+1) and the formation energy by up to as much again, either way.", "The level (+3/+1) takes more than one electron at once, but there the charge +2 lies 0.06 eV higher, so near that a negative U isn't shown.", "At a charge of +3, it has 6 O at 1.82 to 1.88 Å, and 2 Al atoms have moved 1.0 Å away from it. At a charge of +1, it has 4 O at 1.78 to 1.98 Å.", "At a charge of +1 the defect can capture a hole from the valence-band top, which frees 4.51 eV. The atoms then move, by 1.6 amu^½ Å in mass-weighted distance, and give 1.81 eV to phonons, so the emission peaks at 2.70 eV. Of that relaxation, 0.44 eV is the correction for the cell's size, mostly for the ions' polarisation beyond it. The motion and its forces are only those within the cell. By the forces that set off that motion, the phonons' mean energy is 90 meV, and so the Huang–Rhys factor is 20. That makes the band 0.95 eV wide at half its height in the cold, and 0.98 eV at 300 K. The two states' parabolas cross 1.0 eV up, which is the classical barrier to capture without light. Any error in HSE06's gap passes into these energies. This capture is at the level (+2/+1), 4.51 eV above the valence-band top and 2.05 eV below the conduction-band bottom. That isn't among the levels above, since the state at a charge of +2 misses being stable by 0.06 eV where it comes nearest. In that state, with one unpaired electron and 57% of the atoms' spin on one Al and three O, it has 4 O at 1.75 to 1.88 Å. Stiff modes rule the phonons' mean energy, so the Huang–Rhys factor is a lower bound. The hole is taken from its band's edge, though by this method it first traps itself in this crystal, by 0.68 eV, which would lower the zero-phonon line by as much. In our tests in GaN, this method's emission peaks were 0.15 to 0.9 eV too low.", "No run was made at a negative charge, since the search stops where PBEsol shows no level of the defect's own for more electrons, so such a state isn't ruled out. No search was made for a distortion that traps its electron on the host's atoms, and one so light is taken to stay free.", "No charge more negative than +1 was calculated. The defect may rearrange again to take more carriers, so which of those are stable isn't known.", "These numbers aren't settled, and are only for information. With the Fermi level at the valence-band top, the formation energy came out at 8.43 eV at a charge of 0. Counted from the valence-band top, the runs put the level (+1/0) at 6.49 eV.", "O₂ is taken as no richer than at 1000 K and 1 bar, and all else is at 0 K. With the Fermi level less than 2.40 eV above the valence-band top its energy is below zero, so it would form until it had pushed the Fermi level back.", "The size correction reaches 2.1 eV in the first supercell, so the energy at a charge of +3 is less sure. Each charge's spin was chosen at a k-point that splits degenerate levels, and in PBEsol unless another came close there, so a higher one may be the true one. Only its likeliest places were calculated, so a lower one may have been missed. Only the nearest neighbours are listed, so longer bonds may be left out. HSE06 often makes so wide a gap too narrow, by a few tenths of an eV or, in the widest, by over 2 eV, so levels may lie further from one edge or both than is given, and one just inside the true gap may be missed. The edges' error also passes into the formation energies of charged states, and of those with a shallow or localised carrier.", "The remaining notes are on the crystal's structure and ground state.", "The crystal lies 21 meV per atom above another structure of this formula, a measured one (COD 2300448) in space group R-3c."]}, "run_times": {"this_property": ["Our DFT code, r²SCAN single point (10 atoms, 96 k-points): 4 s on 4 vCPUs (AMD EPYC 9R45).", "Our DFT code, HSE06 single point with band energies (10 atoms, 80 k-points, bands at 3 k-points): 26 s on 16 vCPUs (AMD EPYC).", "Our DFT code, r²SCAN single point with band energies (10 atoms, 200 k-points, bands at 4 k-points): 7 s on 4 vCPUs (AMD EPYC).", "Our DFT code, r²SCAN DFPT Γ-point phonons, permittivity and Born charges with their ground state (10 atoms, 96 k-points, further k-points of its own for the field's response): 26 s on 4 vCPUs (Intel Xeon 6975P-C).", "pydefect, finite-size charge corrections, 31 runs: 2 to 3 s each on 4 vCPUs, summing to 65 s.", "Its runs, timed or not, include those on the perfect crystal, and any on an element, but not those behind its hull of competing phases."]}}